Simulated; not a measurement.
{"formula": "W2Rh5Pt5", "space_group": "C2/m", "property": "Bader charges", "method": {"name": "r²SCAN, with Bader's analysis of the density", "program": "our DFT code", "known_error": "In our tests on over 100 crystals, our DFT code's and VASP's mean charges of an element differed by 0.01 e in the median, and by about 0.3 e at most, in perchlorates, where our DFT code's match a calculation with all the electrons."}, "notes": ["Sites are numbered by element in the order of the structure's list, and are given only where an element's atoms differ by 0.05 e or more.", "A Bader charge is not an oxidation state: in a salt it's usually smaller, and in an alloy it also counts how the atoms share the space.", "Our own script averages the atoms' charges, and gives any maximum of the density on a bond between two like atoms of a non-metal or metalloid to those atoms.", "Electrons between the atoms, as in an electride, count as an atom's unless the density has a maximum there.", "The values leave out spin–orbit coupling."], "values": {"mean_charges_e": {"W": 1.34, "Rh": -0.07, "Pt": -0.47}, "charges_of_unlike_sites_e": {"Rh1": 0.0, "Rh2": -0.07, "Rh3": -0.1, "Pt1": -0.54, "Pt2": -0.47, "Pt3": -0.44}, "mean_basin_volumes_Å3": {"W": 12.5, "Rh": 14.1, "Pt": 16.0}}, "structure": {"cell": {"a": 11.564, "b": 3.874, "c": 8.697, "beta": 115.8}, "sites": [["W", "4i", 0.0881, 0, 0.7513], ["Rh", "2a", 0, 0, 0], ["Rh", "4i", 0.1629, 0, 0.4982], ["Rh", "4i", 0.2609, 0, 0.256], ["Pt", "2d", 0, 0.5, 0.5], ["Pt", "4i", 0.3342, 0, 0.999], ["Pt", "4i", 0.4201, 0, 0.7488]], "relaxed_in": "r²SCAN", "starting_structure": "a calculated one from the Alexandria database"}, "ground_state": {"method": "r²SCAN", "program": "our DFT code", "energy_above_hull_meV_per_atom": 12, "magnetic_order": "none"}, "run_times": {"this_property": ["Our DFT code, r²SCAN single point with Bader charges (12 atoms, 525 k-points): 29 s on 16 vCPUs (Intel Xeon)."]}}